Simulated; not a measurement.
{"material": "amorphous Zr₀.₆Ga₀.₄O₁.₈ on Si", "family": "amorphous insulators on silicon, germanium and other cubic channels", "design": {"channel": "Si", "host": "Zr", "guest": "Ga", "share": 0.4, "nitrogen": 0}, "what": "one periodic stack of amorphous Zr₀.₆Ga₀.₄O₁.₈ and Si(001), with two interfaces", "formula": "Ga16Zr24O88Si88", "method": "A stack is periodic, with two abrupt interfaces on Si(001), and has no native oxide, interlayer, hydrogen or fixed charge. The insulator has just enough extra anions to take the electrons of the faces' cut bonds. The insulator was melted and quenched between the faces by the learned potential PET-MAD, with every mass set to 25 u, under restraints that keep the channel whole, its back bonds free of anions, the anions apart and the film unpolarised. Then r²SCAN relaxed it for up to about eight steps at one k-point, with the channel's inner planes held, and lined up the two sides by the potentials at their atoms. The insulator's edges are medians over 6 cells of the glass alone, which PET-MAD quenched and r²SCAN relaxed. They are from PBE0 with 1/ε∞ of exact exchange, in one snapshot of PET-MAD's zero-point and 300 K vibrations. The channel's edges are HSE06's at r²SCAN's lattice, with the valence edge raised as spin–orbit coupling raises r²SCAN's. The code is our DFT code, but for the channel's lattice and spin–orbit shift and the glass's ε∞, which are VASP's.", "check_against_measurements": {"summary": "This method failed its check, against internal photoemission from one group on 12 channels and photoemission from seven groups on silicon. Between channels, a change in the insulator's conduction edge over the channel's valence edge was 0.68 eV off (root mean square), where 0.5 was allowed and predicting no change gives 0.70. A change of insulator was 0.69 eV off for electrons, against 0.64, and 0.87 for holes, against 0.92. Without silica, both were about twice as far off as predicting no change. Against internal photoemission, the conduction edges of insulators other than silica lay 0.5 eV too low on silicon, on average, and 0.5 eV too high on germanium. Barriers for holes were 0.7 eV too high on average, and Al₂O₃'s and HfO₂'s on silicon 0.9 to 2.3 eV too high. Nine of the alloy channels weren't compared, SiGe among them. The channel's gap, which the barrier for electrons subtracts, is unchecked, as are the density, the permittivity and the bonds.", "properties": {}}, "caveats": ["The potential feels no long-range field, and it sets where the ions near the interface end up, and so the interface's dipole. Melting eight pairs again in r²SCAN moved their mean barriers by up to 0.7 eV, and the standard errors leave that out.", "A stack has a gap if r²SCAN gives it over 0.3 eV at its one k-point. The others are averaged in, and the mean is unsound if they are the majority.", "By our own rule, a cell is partly crystallised if its cations' strongest Bragg peak is over half a perfect crystal's. Glassy ones have 0.15 to 0.4 of it, and some lie between.", "The hybrid's gaps of these glasses can miss those of real films by about 2 eV either way. Silica's is 9.9 eV against a measured 8.9 (Afanas'ev and Stesmans, 2000)."], "why_null": "On silicon, melts by this potential put the conduction edges of Al₂O₃, AlN and ZrO₂ 0.9 to 1.7 eV below those from internal photoemission, so such melts' barriers are left null where the cations are mostly Al or mostly Zr.", "against_photoemission": "This very pair wasn't compared. In the check's ZrO₂ on Si, the insulator's conduction edge over the channel's valence edge is 0.57 eV below the median of 3 series of measurements (whose values span 1.0 eV), and the barrier for holes is 0.30 eV above the median of 3 series of measurements (whose values span 0.6 eV). This design may miss by another amount.", "this_stack": {"electron_barrier_ev": null, "hole_barrier_ev": null, "r2scan_gap_at_one_k_point_ev": 1.176}, "mean_of_all_stacks": {"electron_barrier_ev": null, "hole_barrier_ev": null, "percent_with_a_gap": 100.0}, "partly_crystallised": false, "strongest_bragg_peak_of_the_cations": 0.238, "mean_atom_of_the_channel_faces": {"bonds_to_insulator_anions": 2.0, "bonds_to_insulator_cations": 0.0, "bonds_along_the_face": 0.0, "share_with_under_four_bonds": 0.0}, "largest_force_left_ev_angstrom": 0.087, "quench_ps": 14.4, "structure_from_learned_potential": {"lattice_angstrom": [[10.88, 0.0, 0.0], [0.0, 10.88, 0.0], [0.0, 0.0, 30.197]], "sites_fractional": [["Si", 0.9763, 0.976, 0.4545], ["Si", 0.2552, 0.2667, 0.4507], ["Si", 0.9685, 0.4806, 0.4507], ["Si", 0.2727, 0.7769, 0.4528], ["Si", 0.4807, 0.9813, 0.4477], ["Si", 0.7625, 0.2708, 0.454], ["Si", 0.4741, 0.4655, 0.4529], ["Si", 0.7549, 0.7815, 0.4542], ["Si", 0.1155, 0.3762, 0.4059], ["Si", 0.3664, 0.1242, 0.4061], ["Si", 0.1214, 0.8734, 0.4079], ["Si", 0.3739, 0.6223, 0.4097], ["Si", 0.6194, 0.3694, 0.4064], ["Si", 0.8719, 0.1237, 0.4097], ["Si", 0.6226, 0.8769, 0.4032], ["Si", 0.8607, 0.6275, 0.4091], ["Si", 0.9968, 0.2456, 0.3615], ["Si", 0.244, 0.9981, 0.361], ["Si", 0.9963, 0.7457, 0.3627], ["Si", 0.2476, 0.5012, 0.362], ["Si", 0.4968, 0.2452, 0.3608], ["Si", 0.7499, 0.0035, 0.3608], ["Si", 0.4983, 0.7445, 0.3613], ["Si", 0.7445, 0.4994, 0.3617], ["Si", 0.125, 0.125, 0.3152], ["Si", 0.375, 0.375, 0.3152], ["Si", 0.125, 0.625, 0.3152], ["Si", 0.375, 0.875, 0.3152], ["Si", 0.625, 0.125, 0.3152], ["Si", 0.875, 0.375, 0.3152], ["Si", 0.625, 0.625, 0.3152], ["Si", 0.875, 0.875, 0.3152], ["Si", 0.0, 0.0, 0.2702], ["Si", 0.25, 0.25, 0.2702], ["Si", 0.0, 0.5, 0.2702], ["Si", 0.25, 0.75, 0.2702], ["Si", 0.5, 0.0, 0.2702], ["Si", 0.75, 0.25, 0.2702], ["Si", 0.5, 0.5, 0.2702], ["Si", 0.75, 0.75, 0.2702], ["Si", 0.125, 0.375, 0.2252], ["Si", 0.375, 0.125, 0.2252], ["Si", 0.125, 0.875, 0.2252], ["Si", 0.375, 0.625, 0.2252], ["Si", 0.625, 0.375, 0.2252], ["Si", 0.875, 0.125, 0.2252], ["Si", 0.625, 0.875, 0.2252], ["Si", 0.875, 0.625, 0.2252], ["Si", 0.0, 0.25, 0.1801], ["Si", 0.25, 0.0, 0.1801], ["Si", 0.0, 0.75, 0.1801], ["Si", 0.25, 0.5, 0.1801], ["Si", 0.5, 0.25, 0.1801], ["Si", 0.75, 0.0, 0.1801], ["Si", 0.5, 0.75, 0.1801], ["Si", 0.75, 0.5, 0.1801], ["Si", 0.125, 0.125, 0.1351], ["Si", 0.375, 0.375, 0.1351], ["Si", 0.125, 0.625, 0.1351], ["Si", 0.375, 0.875, 0.1351], ["Si", 0.625, 0.125, 0.1351], ["Si", 0.875, 0.375, 0.1351], ["Si", 0.625, 0.625, 0.1351], ["Si", 0.875, 0.875, 0.1351], ["Si", 0.0074, 0.9976, 0.0902], ["Si", 0.2559, 0.2445, 0.0881], ["Si", 0.0073, 0.4938, 0.0875], ["Si", 0.2546, 0.7465, 0.089], ["Si", 0.502, 0.998, 0.0869], ["Si", 0.7557, 0.2458, 0.089], ["Si", 0.5064, 0.4925, 0.0914], ["Si", 0.7553, 0.7457, 0.0905], ["Si", 0.1378, 0.3688, 0.0403], ["Si", 0.379, 0.1222, 0.0385], ["Si", 0.1352, 0.8768, 0.044], ["Si", 0.3842, 0.6158, 0.0468], ["Si", 0.6348, 0.3739, 0.0446], ["Si", 0.8872, 0.1237, 0.0443], ["Si", 0.6344, 0.8694, 0.0441], ["Si", 0.883, 0.6241, 0.0443], ["Si", 0.0328, 0.2203, 0.9959], ["Si", 0.239, 0.0064, 0.9917], ["Si", 0.9887, 0.7727, 0.0013], ["Si", 0.2843, 0.4816, 0.9967], ["Si", 0.4923, 0.275, 0.9983], ["Si", 0.7833, 0.9772, 0.0018], ["Si", 0.5354, 0.7112, 0.0037], ["Si", 0.7461, 0.5129, 0.9988], ["Zr", 0.4807, 0.6104, 0.6409], ["O", 0.6644, 0.872, 0.774], ["Zr", 0.1419, 0.6437, 0.9074], ["O", 0.2547, 0.6052, 0.7699], ["O", 0.9407, 0.1592, 0.7037], ["O", 0.5782, 0.1658, 0.7746], ["Zr", 0.2319, 0.9776, 0.7404], ["Zr", 0.7078, 0.2832, 0.7627], ["O", 0.9296, 0.9344, 0.8017], ["O", 0.5473, 0.2403, 0.9492], ["O", 0.0217, 0.0286, 0.8773], ["O", 0.9401, 0.2564, 0.5552], ["O", 0.6394, 0.5006, 0.6637], ["O", 0.3231, 0.351, 0.7879], ["O", 0.0669, 0.3674, 0.6656], ["Ga", 0.9103, 0.6311, 0.8473], ["O", 0.9612, 0.6398, 0.7867], ["O", 0.3788, 0.8799, 0.4637], ["Zr", 0.1476, 0.6054, 0.5402], ["O", 0.0087, 0.274, 0.945], ["O", 0.2376, 0.5334, 0.9494], ["Zr", 0.4364, 0.469, 0.7589], ["O", 0.8332, 0.4091, 0.7269], ["O", 0.5522, 0.9601, 0.9036], ["O", 0.3693, 0.0746, 0.7682], ["O", 0.6396, 0.6138, 0.9852], ["O", 0.2323, 0.3333, 0.8712], ["Ga", 0.238, 0.8378, 0.6235], ["Zr", 0.8417, 0.788, 0.7665], ["Zr", 0.5552, 0.7895, 0.7257], ["O", 0.3686, 0.8235, 0.7457], ["Ga", 0.621, 0.9239, 0.6418], ["O", 0.8832, 0.8724, 0.9857], ["O", 0.2875, 0.7271, 0.8724], ["Zr", 0.3989, 0.3145, 0.9005], ["Zr", 0.3119, 0.1315, 0.6244], ["O", 0.709, 0.2339, 0.5048], ["O", 0.2026, 0.2299, 0.5005], ["Zr", 0.0679, 0.1393, 0.5525], ["O", 0.2832, 0.5542, 0.6568], ["O", 0.09, 0.6209, 0.7049], ["O", 0.8688, 0.8752, 0.4664], ["O", 0.8925, 0.5745, 0.6522], ["Ga", 0.8551, 0.5978, 0.5922], ["Zr", 0.1724, 0.2664, 0.8082], ["O", 0.0156, 0.2586, 0.855], ["O", 0.6808, 0.2437, 0.5906], ["O", 0.272, 0.4792, 0.5475], ["O", 0.4864, 0.1682, 0.6426], ["O", 0.5505, 0.6711, 0.5783], ["O", 0.8113, 0.4508, 0.9559], ["O", 0.6688, 0.2322, 0.6992], ["O", 0.203, 0.2415, 0.5876], ["O", 0.0209, 0.5209, 0.8821], ["Ga", 0.9788, 0.3255, 0.7133], ["O", 0.0361, 0.5434, 0.4918], ["O", 0.4397, 0.9025, 0.8342], ["O", 0.396, 0.3855, 0.9804], ["O", 0.747, 0.017, 0.86], ["Zr", 0.9305, 0.015, 0.6603], ["O", 0.2988, 0.1943, 0.9356], ["O", 0.1182, 0.0987, 0.9783], ["Ga", 0.0902, 0.5531, 0.7618], ["O", 0.5042, 0.4625, 0.8828], ["Zr", 0.145, 0.1692, 0.9029], ["Zr", 0.6448, 0.1201, 0.9081], ["O", 0.2904, 0.9754, 0.5961], ["O", 0.191, 0.8674, 0.7993], ["O", 0.0401, 0.0425, 0.6087], ["Zr", 0.4836, 0.1443, 0.7171], ["O", 0.5988, 0.9435, 0.5791], ["O", 0.2839, 0.9417, 0.9454], ["O", 0.7862, 0.2379, 0.8852], ["O", 0.8662, 0.3762, 0.4682], ["O", 0.9164, 0.9151, 0.7189], ["O", 0.7326, 0.0541, 0.9603], ["O", 0.49, 0.1816, 0.8647], ["O", 0.2927, 0.1006, 0.6898], ["O", 0.7732, 0.7357, 0.8304], ["O", 0.7899, 0.5069, 0.8603], ["O", 0.7687, 0.0012, 0.6414], ["O", 0.7474, 0.4825, 0.5634], ["Ga", 0.5769, 0.5165, 0.5552], ["O", 0.5685, 0.7288, 0.8791], ["Ga", 0.8873, 0.1226, 0.8506], ["O", 0.0706, 0.3826, 0.7636], ["O", 0.3762, 0.7688, 0.6499], ["Ga", 0.0615, 0.8988, 0.8391], ["Ga", 0.9445, 0.0609, 0.7582], ["O", 0.3671, 0.3622, 0.4672], ["Zr", 0.581, 0.1191, 0.5481], ["O", 0.4918, 0.4418, 0.6023], ["Ga", 0.3007, 0.3173, 0.5426], ["Zr", 0.6408, 0.8725, 0.8436], ["Zr", 0.412, 0.8405, 0.9081], ["Ga", 0.6645, 0.7883, 0.557], ["O", 0.8482, 0.1751, 0.7903], ["O", 0.1525, 0.7118, 0.5991], ["O", 0.4559, 0.7564, 0.9621], ["O", 0.2412, 0.1111, 0.8455], ["Zr", 0.6044, 0.5667, 0.8468], ["O", 0.0591, 0.7174, 0.9586], ["O", 0.0244, 0.7526, 0.867], ["O", 0.6053, 0.4337, 0.7876], ["O", 0.2204, 0.7309, 0.4995], ["O", 0.5439, 0.9685, 0.6958], ["O", 0.18, 0.8661, 0.6857], ["Zr", 0.2693, 0.6937, 0.7039], ["Ga", 0.7775, 0.5465, 0.6949], ["Zr", 0.0912, 0.5319, 0.6439], ["O", 0.5479, 0.0404, 0.4907], ["O", 0.479, 0.6438, 0.8005], ["Zr", 0.8931, 0.3844, 0.901], ["O", 0.8108, 0.7531, 0.582], ["O", 0.7302, 0.6747, 0.7314], ["Zr", 0.5943, 0.3234, 0.6456], ["O", 0.6756, 0.7534, 0.498], ["O", 0.4262, 0.2048, 0.556], ["O", 0.4634, 0.3446, 0.7083], ["O", 0.028, 0.0309, 0.5005], ["O", 0.0099, 0.5307, 0.5809], ["Ga", 0.4026, 0.073, 0.8283], ["O", 0.5419, 0.4956, 0.4987], ["Ga", 0.3347, 0.7551, 0.8081], ["O", 0.6108, 0.7608, 0.6611], ["O", 0.4588, 0.6188, 0.7118], ["O", 0.1104, 0.1064, 0.767], ["Ga", 0.7916, 0.3219, 0.5515]]}, "structure_after_r2scan": {"lattice_angstrom": [[10.88, 0.0, 0.0], [0.0, 10.88, 0.0], [0.0, 0.0, 30.197]], "sites_fractional": [["Si", 0.9747, 0.9803, 0.4539], ["Si", 0.2542, 0.2709, 0.45], ["Si", 0.968, 0.4845, 0.4497], ["Si", 0.273, 0.782, 0.452], ["Si", 0.4789, 0.9867, 0.4468], ["Si", 0.7619, 0.2761, 0.4526], ["Si", 0.4732, 0.4697, 0.4522], ["Si", 0.7544, 0.7861, 0.4534], ["Si", 0.1144, 0.3791, 0.4056], ["Si", 0.3643, 0.1277, 0.4059], ["Si", 0.1205, 0.877, 0.4081], ["Si", 0.3729, 0.626, 0.4099], ["Si", 0.6174, 0.3728, 0.4059], ["Si", 0.8709, 0.1269, 0.4095], ["Si", 0.6218, 0.8814, 0.4032], ["Si", 0.8596, 0.6312, 0.4091], ["Si", 0.9972, 0.2467, 0.3611], ["Si", 0.2442, 0.9988, 0.3606], ["Si", 0.9968, 0.7474, 0.3625], ["Si", 0.2487, 0.5024, 0.3618], ["Si", 0.4967, 0.2462, 0.3604], ["Si", 0.7506, 0.0046, 0.3603], ["Si", 0.499, 0.7461, 0.3612], ["Si", 0.7455, 0.501, 0.3613], ["Si", 0.125, 0.125, 0.3152], ["Si", 0.375, 0.375, 0.3152], ["Si", 0.125, 0.625, 0.3152], ["Si", 0.375, 0.875, 0.3152], ["Si", 0.625, 0.125, 0.3152], ["Si", 0.875, 0.375, 0.3152], ["Si", 0.625, 0.625, 0.3152], ["Si", 0.875, 0.875, 0.3152], ["Si", 0.0, 0.0, 0.2702], ["Si", 0.25, 0.25, 0.2702], ["Si", 0.0, 0.5, 0.2702], ["Si", 0.25, 0.75, 0.2702], ["Si", 0.5, 0.0, 0.2702], ["Si", 0.75, 0.25, 0.2702], ["Si", 0.5, 0.5, 0.2702], ["Si", 0.75, 0.75, 0.2702], ["Si", 0.125, 0.375, 0.2252], ["Si", 0.375, 0.125, 0.2252], ["Si", 0.125, 0.875, 0.2252], ["Si", 0.375, 0.625, 0.2252], ["Si", 0.625, 0.375, 0.2252], ["Si", 0.875, 0.125, 0.2252], ["Si", 0.625, 0.875, 0.2252], ["Si", 0.875, 0.625, 0.2252], ["Si", 0.0, 0.25, 0.1801], ["Si", 0.25, 0.0, 0.1801], ["Si", 0.0, 0.75, 0.1801], ["Si", 0.25, 0.5, 0.1801], ["Si", 0.5, 0.25, 0.1801], ["Si", 0.75, 0.0, 0.1801], ["Si", 0.5, 0.75, 0.1801], ["Si", 0.75, 0.5, 0.1801], ["Si", 0.125, 0.125, 0.1351], ["Si", 0.375, 0.375, 0.1351], ["Si", 0.125, 0.625, 0.1351], ["Si", 0.375, 0.875, 0.1351], ["Si", 0.625, 0.125, 0.1351], ["Si", 0.875, 0.375, 0.1351], ["Si", 0.625, 0.625, 0.1351], ["Si", 0.875, 0.875, 0.1351], ["Si", 0.0064, 0.9992, 0.0901], ["Si", 0.2543, 0.2458, 0.088], ["Si", 0.0053, 0.4956, 0.0877], ["Si", 0.2526, 0.7484, 0.0891], ["Si", 0.5005, 0.9991, 0.0871], ["Si", 0.7539, 0.2472, 0.0893], ["Si", 0.5042, 0.4943, 0.0913], ["Si", 0.7534, 0.7476, 0.0904], ["Si", 0.1345, 0.3711, 0.0403], ["Si", 0.3772, 0.1239, 0.0382], ["Si", 0.1334, 0.8786, 0.0435], ["Si", 0.3809, 0.6183, 0.0467], ["Si", 0.6333, 0.3759, 0.0446], ["Si", 0.8836, 0.1254, 0.0444], ["Si", 0.6315, 0.8718, 0.0438], ["Si", 0.8816, 0.6263, 0.0443], ["Si", 0.0287, 0.2229, 0.9966], ["Si", 0.2351, 0.0112, 0.9918], ["Si", 0.985, 0.7762, 0.0016], ["Si", 0.2805, 0.4843, 0.9971], ["Si", 0.4892, 0.2786, 0.9993], ["Si", 0.7806, 0.9791, 0.0019], ["Si", 0.5323, 0.7135, 0.0041], ["Si", 0.7424, 0.5171, 0.9998], ["Zr", 0.4771, 0.6209, 0.6406], ["O", 0.6585, 0.8805, 0.7746], ["Zr", 0.1393, 0.6491, 0.9077], ["O", 0.2499, 0.619, 0.7698], ["O", 0.9364, 0.1761, 0.7033], ["O", 0.5794, 0.1789, 0.7739], ["Zr", 0.2314, 0.9904, 0.7405], ["Zr", 0.707, 0.2979, 0.7621], ["O", 0.9293, 0.9478, 0.8008], ["O", 0.5432, 0.2446, 0.9497], ["O", 0.0154, 0.038, 0.8774], ["O", 0.9367, 0.2629, 0.5547], ["O", 0.6368, 0.512, 0.6633], ["O", 0.3174, 0.3649, 0.7884], ["O", 0.0665, 0.3831, 0.6656], ["Ga", 0.9067, 0.6416, 0.8475], ["O", 0.9561, 0.6524, 0.7864], ["O", 0.3796, 0.8839, 0.4637], ["Zr", 0.1445, 0.6142, 0.5389], ["O", 0.003, 0.2792, 0.9457], ["O", 0.2344, 0.5365, 0.9493], ["Zr", 0.4317, 0.4809, 0.7592], ["O", 0.8317, 0.4242, 0.7263], ["O", 0.5502, 0.9644, 0.9038], ["O", 0.3683, 0.0881, 0.7689], ["O", 0.6365, 0.6172, 0.985], ["O", 0.2288, 0.3402, 0.8721], ["Ga", 0.2327, 0.8495, 0.6234], ["Zr", 0.8375, 0.802, 0.7668], ["Zr", 0.5521, 0.8017, 0.7254], ["O", 0.3663, 0.8352, 0.746], ["Ga", 0.614, 0.9358, 0.6411], ["O", 0.8799, 0.875, 0.985], ["O", 0.2849, 0.7336, 0.8724], ["Zr", 0.3939, 0.3209, 0.9027], ["Zr", 0.3097, 0.1448, 0.6247], ["O", 0.7069, 0.2406, 0.5036], ["O", 0.2009, 0.2341, 0.5001], ["Zr", 0.0648, 0.1458, 0.5518], ["O", 0.281, 0.5655, 0.6575], ["O", 0.0871, 0.6345, 0.7045], ["O", 0.8691, 0.878, 0.4666], ["O", 0.8897, 0.5888, 0.6516], ["Ga", 0.8502, 0.6093, 0.5915], ["Zr", 0.1677, 0.2781, 0.8087], ["O", 0.0111, 0.2683, 0.8546], ["O", 0.6785, 0.2558, 0.5892], ["O", 0.2663, 0.4864, 0.5479], ["O", 0.4846, 0.1805, 0.643], ["O", 0.5441, 0.6805, 0.5774], ["O", 0.8072, 0.4565, 0.956], ["O", 0.6672, 0.2475, 0.6986], ["O", 0.1988, 0.25, 0.5872], ["O", 0.016, 0.5288, 0.8819], ["Ga", 0.9779, 0.341, 0.7131], ["O", 0.0359, 0.5467, 0.4912], ["O", 0.4339, 0.9099, 0.8348], ["O", 0.3918, 0.3877, 0.9802], ["O", 0.7416, 0.0265, 0.8591], ["Zr", 0.9202, 0.0318, 0.66], ["O", 0.293, 0.1954, 0.9351], ["O", 0.1137, 0.1026, 0.978], ["Ga", 0.0854, 0.5672, 0.7615], ["O", 0.5003, 0.4664, 0.8823], ["Zr", 0.1373, 0.1775, 0.9033], ["Zr", 0.6417, 0.1256, 0.909], ["O", 0.2846, 0.9886, 0.5969], ["O", 0.1877, 0.8786, 0.7992], ["O", 0.0312, 0.051, 0.6085], ["Zr", 0.4817, 0.1587, 0.7175], ["O", 0.5931, 0.9531, 0.5784], ["O", 0.2794, 0.9448, 0.9455], ["O", 0.7815, 0.2459, 0.8854], ["O", 0.8643, 0.3819, 0.4681], ["O", 0.9069, 0.9307, 0.7182], ["O", 0.7301, 0.0569, 0.96], ["O", 0.4831, 0.1872, 0.866], ["O", 0.2918, 0.1123, 0.6902], ["O", 0.7742, 0.7506, 0.831], ["O", 0.7859, 0.5165, 0.8601], ["O", 0.7581, 0.0204, 0.6405], ["O", 0.7442, 0.4921, 0.563], ["Ga", 0.5733, 0.5259, 0.5546], ["O", 0.5655, 0.7346, 0.8786], ["Ga", 0.8816, 0.1322, 0.85], ["O", 0.067, 0.3964, 0.764], ["O", 0.3716, 0.78, 0.6493], ["Ga", 0.0584, 0.9088, 0.8393], ["Ga", 0.9424, 0.075, 0.7573], ["O", 0.3653, 0.367, 0.4674], ["Zr", 0.5786, 0.1284, 0.5467], ["O", 0.4887, 0.4525, 0.6024], ["Ga", 0.2973, 0.3248, 0.5418], ["Zr", 0.6357, 0.8804, 0.8443], ["Zr", 0.4087, 0.8453, 0.909], ["Ga", 0.6574, 0.798, 0.5559], ["O", 0.8457, 0.1873, 0.7899], ["O", 0.1491, 0.721, 0.5994], ["O", 0.4528, 0.7586, 0.962], ["O", 0.2328, 0.1186, 0.8448], ["Zr", 0.6, 0.5719, 0.8473], ["O", 0.054, 0.7206, 0.9583], ["O", 0.0246, 0.7607, 0.8663], ["O", 0.6021, 0.4455, 0.7873], ["O", 0.2189, 0.7391, 0.4992], ["O", 0.541, 0.9806, 0.6958], ["O", 0.1781, 0.8778, 0.6864], ["Zr", 0.2666, 0.706, 0.7037], ["Ga", 0.7745, 0.5608, 0.6942], ["Zr", 0.0879, 0.5471, 0.6429], ["O", 0.5443, 0.0491, 0.4901], ["O", 0.4736, 0.6514, 0.8009], ["Zr", 0.8886, 0.3923, 0.9016], ["O", 0.8021, 0.764, 0.5825], ["O", 0.7284, 0.6901, 0.7301], ["Zr", 0.5943, 0.3334, 0.6441], ["O", 0.6735, 0.7596, 0.4974], ["O", 0.4238, 0.2141, 0.5562], ["O", 0.4585, 0.3553, 0.7092], ["O", 0.0254, 0.0367, 0.5004], ["O", 0.005, 0.5432, 0.5805], ["Ga", 0.3948, 0.0805, 0.8295], ["O", 0.5425, 0.4983, 0.4981], ["Ga", 0.3297, 0.7644, 0.8084], ["O", 0.6057, 0.773, 0.6604], ["O", 0.4558, 0.6312, 0.7116], ["O", 0.1082, 0.1197, 0.7658], ["Ga", 0.7896, 0.3321, 0.5493]]}, "definitions": "The barrier for holes is the channel's valence edge less the insulator's, and that for electrons is the insulator's conduction edge less the channel's. By our own rule, the glass's valence edge passes over one filled level for every 20 anions, which in oxides usually puts it 0.2 to 0.7 eV under the highest, and with nitrogen can put it further. Its conduction edge passes over up to as many empty levels that are spread over fewer than ten atoms.", "run_times": ["r²SCAN and HSE06 on the channel's crystal in our DFT code (8 atoms): 26 s on 16 vCPUs (Intel Xeon).", "melt, quench and vibrations of the glass with PET-MAD, 6 runs (112 atoms): 2,018 to 3,136 s each on 4 vCPUs (AMD EPYC).", "r²SCAN relaxation of the glass in our DFT code, 6 runs (112 atoms): 100 to 1,210 s each on 16 vCPUs (AMD EPYC, Intel Xeon).", "levels of the glass in our DFT code, once with HSE06 and twice with dielectric-dependent PBE0, 6 runs (112 atoms): 332 to 694 s each on 16 vCPUs (AMD EPYC, Intel Xeon).", "melt and quench of the insulator on the channel with PET-MAD, 10 runs (216 atoms): 695 to 1,770 s each on 16 vCPUs (AMD EPYC, Intel Xeon).", "r²SCAN relaxation of the stack in our DFT code, 10 runs (216 atoms): 104 to 413 s each on 16 vCPUs (AMD EPYC, Intel Xeon)."]}